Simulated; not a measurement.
{"formula": "K2CaZnP2", "space_group": "Ibam", "property": "relaxed structure and formation energy", "method": {"name": "r²SCAN+rVV10", "program": "dft"}, "notes": ["A learned potential took the relaxation's first steps, and DFT finished it. No distortion of lower symmetry was looked for, except any that an order of spins or orbitals brings, so the crystal may be unstable against one.", "The hull is built from a list of measured and predicted phases of these elements, in the same method. Most of those were relaxed by a learned potential and then loosely by DFT, which in a few left the potential's cell as it was.", "The formation energy is relative to bcc K, fcc Ca, hcp Zn and black P (measured enthalpies usually start from red P or else from white P, which lies higher).", "Our list of phases has no other structure of this formula, so none was compared.", "The gap in r²SCAN+rVV10 is typically 20 to 30% too narrow, by our tests."], "values": {"formation_energy_eV_per_atom": -0.732, "energy_above_hull_meV_per_atom": 52, "cohesive_energy_eV_per_atom": 2.87, "band_gap_eV": 1.68, "gap_is_direct": false, "least_direct_gap_eV": 2.02, "density_g_per_cm3": 2.6, "volume_Å3_per_atom": 26.13, "magnetic_order": "none", "dimensions_of_bonding": 3, "is_polar": false, "nearest_neighbours_Å": {"Zn–P": 2.54, "Ca–P": 2.8, "K–P": 3.16}, "neighbours": {"K": "6 P at 3.16 to 3.95 Å, 2 Zn at 3.43 Å, 2 Ca at 3.60 Å and 4 K (2 at 3.84 and 2 at 3.87 Å)", "Ca": "4 P at 2.80 Å [CaP₄ tetrahedron, angles 97 to 124°]", "Zn": "4 P at 2.54 Å [ZnP₄ tetrahedron, angles 99 to 118°]", "P": "2 Zn at 2.54 Å (81° apart), 2 Ca at 2.80 Å and 6 K at 3.16 to 3.95 Å"}, "shortest_distances_of_other_pairs_Å": {"Ca–Zn": 3.28, "Ca–Ca": 3.29, "Zn–Zn": 3.29}, "lowest_mixture_of_other_formulas": [{"formula": "K4ZnP2", "space_group": "R-3m", "share_of_atoms": 0.583, "formation_energy_eV_per_atom": -0.515, "structure_is_from": "the Materials Project"}, {"formula": "Ca2ZnP2", "space_group": "Cmc2_1", "share_of_atoms": 0.417, "formation_energy_eV_per_atom": -1.161, "structure_is_by_analogy": true}], "energy_above_that_mixture_meV_per_atom": 52}, "structure": {"cell": {"a": 6.55, "b": 14.538, "c": 6.587}, "sites": [["K", "8j", 0.2212, 0.319, 0], ["Ca", "4a", 0, 0, 0.25], ["Zn", "4b", 0.5, 0, 0.25], ["P", "8j", 0.2178, 0.5905, 0]], "relaxed_in": "r²SCAN+rVV10", "before_relaxation": {"source": "a calculated one from the Alexandria database", "space_group": "Ibam", "cell": {"a": 6.616, "b": 14.731, "c": 6.681}, "sites": [["K", "8j", 0.216, 0.3187, 0], ["Ca", "4a", 0, 0, 0.25], ["Zn", "4b", 0.5, 0, 0.25], ["P", "8j", 0.2192, 0.5896, 0]]}}, "notes_on_the_results": {"notes": ["Through its 4 P, Ca shares edges with 2 Ca and 2 Zn, and corners with 4 Zn. Through its 4 P, Zn shares edges with 2 Ca and 2 Zn, and corners with 4 Ca. That count leaves out K.", "No moments survive from a start with parallel spins.", "The band gap is indirect, from a point near k = (0.43, 0, 0) to Γ. The least direct gap lies at Γ. Here k is in the reciprocal axes of the conventional cell."], "on_the_method": {"known_error": "On compounds with a large volume per atom in our tests, it missed measured formation enthalpies by 0.06 eV per atom and volumes by 1.7% on average. Its competing phases and elements may have used any of our builds. Put on one zero, their energies agreed within 0.13 meV per atom in nine of ten, but about one magnetic run in fifty ended in another state."}}, "run_times": {"relaxation_and_ground_state": ["The learned potential PET-MAD, first guess at the structure, which DFT may not use (12 atoms): 13 s on 4 vCPUs (Intel Xeon).", "r²SCAN+rVV10 single point, 2 runs (12 atoms): 25 s (128 k-points) and 29 s (32 k-points, spin-polarised) on 4 vCPUs (Intel Xeon).", "r²SCAN+rVV10 relaxation (12 atoms, 32 k-points, 5 steps): 15 s on 4 vCPUs (Intel Xeon).", "r²SCAN+rVV10 single point with band energies (12 atoms, 32 k-points, bands at 60 k-points): 9 s on 16 vCPUs (Intel Xeon).", "r²SCAN+rVV10 single point with band energies (12 atoms, 32 k-points, bands at 11 k-points): 11 s on 4 vCPUs (Intel Xeon).", "Together these used 8.6 vCPU-minutes."]}}